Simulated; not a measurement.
{"formula": "BiNiTaO6", "space_group": "P4_2nm", "property": "relaxed structure and formation energy", "method": {"name": "r²SCAN+U (U = 2.4 eV on Ni)", "program": "dft", "known_error": "On oxides and halides with a U in our tests, it missed measured formation enthalpies by 0.03 eV per atom and volumes by 1% on average. Its competing phases and elements may have used one too. Put on one zero, their energies agreed within 0.13 meV per atom in nine of ten, but about one magnetic run in fifty ended in another state."}, "notes": ["A learned potential took the relaxation's first steps, and DFT finished it. No distortion of lower symmetry was looked for, except any that an order of spins or orbitals brings, so the crystal may be unstable against one.", "The values with spin–orbit coupling rest on a further run, with no atom moved and the spins started along c. All the others leave it out. In our tests on four compounds of Pb, formation energies lay 0.12 eV per atom below measured enthalpies on average without the coupling, and 0.03 below with it.", "The hull is built from a list of measured and predicted phases of these elements, in the same method. Most of those were relaxed by a learned potential and then loosely by DFT, which in a few left the potential's cell as it was.", "The energies of the metals with a U, and of O₂, F₂ and Cl₂, each have a shift that is fitted to measured formation enthalpies.", "A label such as O1 counts that element's sites, in the structure's order.", "Our list of phases has no other structure of this formula, so none was compared.", "Its gap is called direct or indirect in the zone of the magnetic cell, which is twice as large as the crystal's primitive cell and folds its bands.", "In our tests on oxides of divalent Mn or Ni, the gap in r²SCAN with a U was mostly too narrow, by up to 1.8 eV.", "r²SCAN+U can choose the wrong magnetic order, or give one to a crystal that really has none."], "values": {"formation_energy_eV_per_atom": -1.901, "energy_above_hull_meV_per_atom": 60, "band_gap_eV": 1.71, "gap_is_direct": false, "least_direct_gap_eV": 1.76, "density_g_per_cm3": 8.39, "volume_Å3_per_atom": 11.98, "magnetic_order": "antiferromagnetic", "kind_of_order_is_decided_in_this_method": true, "net_moment_μB_per_formula_unit": 0.0, "formation_energy_with_spin_orbit_eV_per_atom": -1.846, "band_gap_with_spin_orbit_eV": 1.75, "dimensions_of_bonding": 3, "is_polar": true, "nearest_neighbours_Å": {"Ta–O": 1.96, "Ni–O": 2.06, "Bi–O": 2.09}, "neighbours": {"Bi": "6 O (4 at 2.09 and 2 at 2.11 Å) [BiO₆ octahedron, angles 77 to 100°]", "Ni": "6 O (2 at 2.06, 2 at 2.07 and 2 at 2.10 Å) [NiO₆ octahedron, angles 76 to 100°]", "Ta": "6 O (2 at 1.96 and 4 at 2.01 Å) [TaO₆ octahedron, angles 81 to 98°]", "O1": "1 Ta at 1.96 Å, 1 Bi at 2.09 Å and 1 Ni at 2.10 Å", "O2": "1 Ta at 2.01 Å, 1 Ni at 2.07 Å and 1 Bi at 2.11 Å", "O3": "1 Ta at 2.01 Å, 1 Ni at 2.06 Å and 1 Bi at 2.09 Å"}, "shortest_distances_of_other_pairs_Å": {"Bi–Ni": 3.11, "Ni–Ta": 3.13, "Bi–Ta": 3.18}, "lowest_mixture_of_other_formulas": [{"formula": "BiTaO4", "space_group": "Pnna", "share_of_atoms": 0.667, "formation_energy_eV_per_atom": -2.525, "structure_is_from": "the Materials Project"}, {"formula": "Ni7O8", "space_group": "Fm-3m", "share_of_atoms": 0.238, "formation_energy_eV_per_atom": -1.166, "structure_is_from": "our own calculations"}, {"formula": "O2", "share_of_atoms": 0.095}], "energy_above_that_mixture_meV_per_atom": 60}, "structure": {"cell": {"a": 4.785, "c": 9.419}, "sites": [["Bi", "2a", 0, 0, 0], ["Ni", "2a", 0, 0, 0.3305], ["Ta", "2a", 0, 0, 0.6623], ["O", "4c", 0.1908, 0.1908, 0.5063], ["O", "4c", 0.1938, 0.1938, 0.8244], ["O", "4c", 0.2036, 0.2036, 0.1674]], "relaxed_in": "r²SCAN+U (U = 2.4 eV on Ni)", "before_relaxation": {"source": "a calculated one from the Alexandria database", "space_group": "P4_2nm", "cell": {"a": 4.855, "c": 9.526}, "sites": [["Bi", "2a", 0, 0, 0], ["Ni", "2a", 0, 0, 0.33], ["Ta", "2a", 0, 0, 0.6618], ["O", "4c", 0.1888, 0.1888, 0.5067], ["O", "4c", 0.1938, 0.1938, 0.8228], ["O", "4c", 0.2045, 0.2045, 0.1686]]}}, "notes_on_the_results": {"notes": ["Through its 6 O, Bi shares edges with 1 Ni and 1 Ta, and corners with 4 Ni and 4 Ta. Through its 6 O, Ni shares edges with 1 Bi and 1 Ta, and corners with 4 Bi and 4 Ta. Through its 6 O, Ta shares edges with 1 Bi and 1 Ni, and corners with 4 Bi and 4 Ni.", "The formation energy is relative to rhombohedral Bi, Ni's fitted energy, bcc Ta and O₂'s fitted energy.", "Occupations of the d shells' natural orbitals, out of 1 for each spin, with U = 2.4 eV on Ni: Ni, majority 1.00 × 2, 0.99 × 3 and minority 1.00, 0.99 × 2, 0.13 × 2."]}, "run_times": {"relaxation_and_ground_state": ["The learned potential PET-OMat, first guess at the structure, which DFT may not use (18 atoms): 15 s on 4 vCPUs (AMD EPYC).", "r²SCAN+U single point, 8 runs: from 13 s (18 atoms, 75 k-points, light settings) to 56 s (18 atoms, 192 k-points, spin-polarised) on 4 vCPUs (AMD EPYC), summing to 4.0 min.", "r²SCAN+U single point, 5 runs (spin-polarised): from 21 s (36 atoms, 32 k-points, light settings) to 59 s (36 atoms, 96 k-points) on 16 vCPUs (AMD EPYC), summing to 2.5 min.", "r²SCAN+U relaxation (18 atoms, 75 k-points, spin-polarised, 7 steps): 17 s on 16 vCPUs (AMD EPYC).", "r²SCAN+U single point with band energies, 4 runs (36 atoms, spin-polarised): from 34 s (16 k-points, bands at 14 k-points) to 2.5 min (96 k-points, bands at 75 k-points) on 16 vCPUs (AMD EPYC), summing to 7.0 min.", "r²SCAN+U+SOC single point with band energies (36 atoms, 16 k-points, bands at 14 k-points): 6.5 min on 16 vCPUs (AMD EPYC).", "Together these used 4.6 vCPU-hours."]}}